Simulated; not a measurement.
{"formula": "CaZnOS", "space_group": "P6_3mc", "property": "relaxed structure and ground state", "method": {"name": "revPBE", "program": "dft", "in_general": "The crystal is relaxed with density functional theory in a plane-wave PAW code, using revPBE, a GGA functional, with spin. DFT starts from a learned potential's guess (PET-MAD or PET-OMat) where that lies near the starting structure, and from the starting structure too where the guess goes far. A few collinear magnetic orders are tried wherever a moment survives, and the relaxation keeps the starting symmetry unless such an order lowers it. All this is at 0 K, for perfectly ordered crystals, without zero-point energy, spin–orbit coupling, a Hubbard U or long-range dispersion forces."}, "structure": {"cell": {"a": 3.808, "c": 11.627}, "sites": [["Ca", "2b", "1/3", "2/3", 0], ["Zn", "2a", 0, 0, 0.2271], ["O", "2a", 0, 0, 0.0603], ["S", "2b", "1/3", "2/3", 0.3086]], "relaxed_in": "revPBE", "starting_structure": "a calculated one from the Materials Project", "before_relaxation": {"space_group": "P6_3mc", "cell": {"a": 3.779, "c": 11.515}, "sites": [["Ca", "2b", "1/3", "2/3", 0], ["Zn", "2a", 0, 0, 0.2287], ["O", "2a", 0, 0, 0.0609], ["S", "2b", "1/3", "2/3", 0.3107]]}}, "values": {"volume_Å3_per_atom": 18.25, "density_g_per_cm3": 3.49, "formation_energy_eV_per_atom": -1.784, "band_gap_eV": 2.69, "least_direct_gap_eV": 2.69, "magnetic_order": "none"}, "notes_on_the_results": {"notes": ["Relaxed CaZnOS: space group P6_3mc, 8 atoms in the primitive cell, 18.25 Å³ per atom, 3.49 g/cm³", "Neighbours: Ca has 3 O at 2.31 Å and 3 S at 3.13 Å [CaO₃S₃ octahedron, angles 75 to 111°; 1 more S at 3.59 Å]. Zn has 1 O at 1.94 Å and 3 S at 2.39 Å [ZnOS₃ tetrahedron, angles 105 to 113°]. O has 1 Zn at 1.94 Å and 3 Ca at 2.31 Å. S has 3 Zn at 2.39 Å and 3 Ca at 3.13 Å. The shortest Ca–Zn distance is 3.44 Å, Ca–Ca 3.81 Å and Zn–Zn 3.81 Å.", "Formation energy: −1.784 eV per atom, from fcc Ca (space group Fm-3m), hcp Zn (space group P6_3/mmc), O₂ molecules and orthorhombic S₈ (space group Fddd).", "Magnetism: no moments survive from a start with parallel spins.", "Band gap (revPBE): 2.69 eV, direct, at Γ."]}, "run_times": {"this_calculation": ["revPBE single point, 2 runs (8 atoms): 10 s (400 k-points) and 11 s (72 k-points, spin-polarised) on 4 vCPUs (Intel Xeon).", "revPBE relaxation (8 atoms, 72 k-points, 6 steps): 6 s on 4 vCPUs (AMD EPYC).", "revPBE single point with band energies, 2 runs (8 atoms, 72 k-points): 6 s (bands at 3 k-points) and 11 s (bands at 63 k-points) on 4 vCPUs.", "Together these used 2.9 vCPU-minutes."]}}